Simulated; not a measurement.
{"formula": "PbGaPuO5", "space_group": "C2/c", "property": "band gap", "method": {"name": "HSE06, without phonons or spin–orbit coupling", "program": "dft", "known_error": "We have no test on such magnets, and in our tests on four magnetic dioxides of actinides HSE06 missed the measured gap by 0.3 eV on average."}, "notes": ["Spin–orbit coupling, which is left out, splits a partly filled f shell, and may change this gap markedly.", "The remaining notes are on the crystal's structure and ground state.", "A partly filled 5f shell has several states in r²SCAN, and a calculation can end in one that is up to 0.1 eV per atom above the lowest, with another gap and another ranking of the magnetic orders.", "r²SCAN puts the filled 5f levels of plutonium too high and the empty ones too low, so the real gap may be much wider than r²SCAN's, as it was by 1.5 to 2 eV in our tests of three dioxides.", "r²SCAN can choose the wrong magnetic order, or give one to a crystal that really has none."], "caution": "The crystal's structure or ground state is in some doubt; see the notes after the results.", "structure": {"cell": {"a": 7.093, "b": 9.643, "c": 7.82, "beta": 113.9}, "sites": [["Pb", "4e", 0, 0.3325, 0.25], ["Ga", "4e", 0, 0.6846, 0.25], ["Pu", "4a", 0, 0, 0], ["O", "4e", 0, 0.0803, 0.25], ["O", "8f", 0.1059, 0.2059, 0.6154], ["O", "8f", 0.1895, 0.4372, 0.9147]], "relaxed_in": "r²SCAN", "starting_structure": "a calculated one from the Alexandria database"}, "values": {"band_gap_eV": 2.28, "gap_type": "direct", "valence_top_at": "Γ", "conduction_bottom_at": "Γ", "least_direct_gap_eV": 2.28, "band_gap_with_spin_orbit_eV": null}, "ground_state": {"method": "r²SCAN", "program": "dft", "energy_above_hull_meV_per_atom": 82, "band_gap_eV": 1.06, "band_gap_with_spin_orbit_eV": 1.07, "magnetic_order": "ferromagnetic", "kind_of_order_is_decided_in_this_method": false}, "notes_on_the_results": {"notes": ["Both edges belong to the majority spin.", "HSE06 with spin–orbit coupling isn't set up here for magnets. The change that the coupling makes in r²SCAN would leave a gap of 2.30 eV, but what it does to this partly filled shell there needn't hold in HSE06.", "The remaining notes are on the crystal's structure and ground state.", "The ground state's moments on plutonium are the spins alone, without the orbital moments that spin–orbit coupling brings. The real moments on plutonium, and their order, may be quite different, or they may vanish.", "The magnetic order is undecided, since the states that were compared may fill their orbitals differently."]}, "run_times": {"this_property": ["HSE06 single point with band energies (16 atoms, 30 k-points, bands at 8 k-points, spin-polarised): 19 min on 16 vCPUs (Intel Xeon).", "PBEsol+U single point, 2 runs (16 atoms, 12 k-points, spin-polarised): 11 to 69 s each on 4 vCPUs (Intel Xeon).", "PBEsol+U search for the lowest filling of the orbitals (16 atoms, 12 k-points, spin-polarised, light settings): 68 s on 4 vCPUs (Intel Xeon).", "HSE06 single point with band energies, with its SCF unconverged, 2 runs (16 atoms, 30 k-points, bands at 8 k-points, spin-polarised): 1.9 to 4.1 min each on 16 vCPUs (Intel Xeon).", "Together these used 6.9 vCPU-hours."]}}